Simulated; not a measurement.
{"film": "amorphous Al₂SiO₅", "gas": "H₂", "method": "Plane-wave PAW DFT in VASP 6.6.1, at Γ, in fixed periodic cells with one neutral molecule or atom of the gas. The learned potential PET-MAD-S 1.6, with D3, proposed the sites and paths, and chose the optimiser's steps. Any structure here was then relaxed on r²SCAN+rVV10's own forces, with a cutoff of 400 eV and VASP's standard PAW datasets for most non-metals. Those settings also gave the vibrations, and leave multiple bonds such as N₂'s about 1% too long. Energies are single points at those structures, with more accurate datasets and a cutoff of 600 eV, in r²SCAN+rVV10, rev-vdW-DF2, PBE0-D3(BJ) and r²SCAN. The last lacks long-range dispersion, and any of them may prefer another site or path than the first's. Spin is assumed to be absent. Energies have no zero-point or thermal term, unless they say so.", "cells": "The film is modelled by 6 periodic cells, with no surface, which were chosen from 8 for a low energy, a wide gap and few dangling bonds. First the learned potential PET-MAD-S 1.6 quenched them from the melt at a median of about 70 K/ps, with springs to keep hot anions from pairing. r²SCAN, in an earlier build of our DFT code, then aged each by keeping whichever of over 100 local disturbances lowered it, and r²SCAN+rVV10 relaxed it to zero stress. This case tried 5 of them, with their atoms relaxed again in VASP.", "check_against_measurements": "This case has no verdict of its own. r²SCAN+rVV10's medians, with zero-point energy, were compared with measurements by marks that were set beforehand. Plain, melt-quenched amorphous SiO₂ passes, against silica glass. For He, Ne, H₂, O₂, Ar and N₂ the barriers to diffusion are off by 0.11 eV (14%) on average, and the permeabilities, at 200 to 1,000 °C, by a factor of 5. With Kr too, the permeabilities' activation energies are off by 0.16 eV (19%). Ar's barriers are too high, and O₂'s and N₂'s too low. SiO₂ of ordinary density that was built by bond switching is too open: its permeabilities are about 30 times too high, and their activation energies just miss their mark of 25%. A looser set of four barriers to diffusion, whose real films may differ from these cells, is off by 44%, and misses its mark of 35%. He's in amorphous ZrSiO₄ is within 1%, and water's is too low by under 10% in SiO₂ and by about a quarter in porous SiCOH, but H₂'s in hydrogenated carbon is six times too high. Against membranes that probably have pores or defects, with no mark, the activation energies of He and H₂ in SiC:H are six to eight times too high, and in the most methylated SiCOH, He's is about 20% too high and CO₂'s a third of the measured one. So a deposited film may pass a gas far more easily than these cells do.", "known_errors": "These are of the barrier to permeation in r²SCAN+rVV10, with percentages of the values' mean size. A case's cells scatter by 0.42 eV (37%) on average, as a standard deviation, so a median of five is itself rough. In cells of 22 films, nearly all of light elements, eight k-points or single points in a second code (our DFT code) each moved it by under 0.01 eV (under 1%) on average. Relaxing at the final settings moved it by 0.02 eV (1%), mostly through one cell that fell by a fifth. In the learned potential, eight copies of the cell with one molecule lowered it by 0.04 eV (3%) on average, and by up to 0.12 eV, in the 20 that converged. A harder search from another seed gave the same value, to 0.03 eV, in 24 of 28 cells, a lower one in two, a higher one in one, and no path in one. ", "film_alone": {"atoms_in_a_cell": {"Al": 28, "O": 70, "Si": 14}, "density_g_per_cm3": 2.81, "median_gap_at_Γ_eV": {"r²SCAN+rVV10": 4.51, "rev-vdW-DF2": 3.9, "PBE0-D3(BJ)": 6.47, "r²SCAN": 4.6}}, "definitions": "A cell's path is the lowest that was found on which the gas can go on without end, in any one direction, through the periodic film. A window is a narrow place between two voids, and a top is a maximum of the energy along a path. The barrier to permeation is the highest top's energy minus the free gas's, and is negative where the whole path lies below that. The barrier to diffusion is that top's energy minus the cell's lowest site's, for a gas that has come to equilibrium among the sites. The gas has to stay whole, with no new covalent bond, though it may bind to a metal's ion, and H₂O, NH₃, HF and H₂ to any cation. Nothing here includes pinholes, cracks, grain boundaries, pores wider than a cell or transport after a reaction, any of which can carry far more in a real film. The potential searched the windows, dropping any hop in which the gas reacts, and it alone shows that a path joins up. DFT converged those of its tops that could be the highest, and their rivals, and then relaxed to both sides of the highest. A ring is a loop of the film's bonds at that top. The gas is followed in straight lines from the top to the minima on both sides, and may cross the smallest ring well before or after the top, which counts only if that ring is still whole. A larger ring is also named if one was found around the gas at the top. A top's lowest vibration is taken for the one along the path, and is left out. The gas's vibrations are harmonic, with the film held. One whose force constant is negative or under 0.05 eV/Å² is listed as soft, and is raised to that wherever it's used. The film's strain energy is that of its atoms as they stand, with the gas taken away, minus the relaxed film's. Two of the film's atoms count as bonded up to 0.33 Å beyond their covalent radii's sum, but not a metal to a metal, Si or Ge, nor two cations that only share an edge. A bond is listed as broken or made only if their distance also changes by more than 0.5 Å.", "cells_with_a_value": 5, "median_barrier_to_permeation_eV": {"r²SCAN+rVV10": 1.28, "rev-vdW-DF2": 1.26, "PBE0-D3(BJ)": 1.2, "r²SCAN": 1.38}, "methods_with_dispersion_agree_on_that": {"on_the_sign": true, "spread_eV": 0.08, "as_a_percent_of_r²SCAN+rVV10's": 6}, "median_barrier_to_diffusion_eV": {"r²SCAN+rVV10": 1.29, "rev-vdW-DF2": 1.25, "PBE0-D3(BJ)": 1.25, "r²SCAN": 1.29}, "r²SCAN+rVV10's_medians_with_the_gas's_zero-point_energy_eV": {"permeation": 1.44, "diffusion": 1.32}, "rough_permeability": {"about": "By transition-state theory at each cell's highest top alone: (kT/h) × (q_top/q_gas) × exp(−E/kT) × L²/(3V) ÷ RT. E is the barrier to permeation with no zero-point energy, L the path's repeat and V the cell's volume. q_top is the partition function of the gas's vibrations there, less the lowest, and q_gas the free ideal gas's in a unit volume, both from the bottoms of their wells. Every method takes r²SCAN+rVV10's vibrations. For a dilute gas, the flux through a film is this times the difference in pressure, divided by the thickness. It leaves out other paths and tops, tunnelling, the film's own motion and any change in the film on heating. It's therefore uncertain by a power of ten at best, and by many where the barrier is high, the film is cold or the cells differ.", "median_log10_of_mol_per_m_s_Pa": {"25 °C": {"r²SCAN+rVV10": -37.0, "rev-vdW-DF2": -36.4, "PBE0-D3(BJ)": -35.7, "r²SCAN": -38.8}, "200 °C": {"r²SCAN+rVV10": -28.3, "rev-vdW-DF2": -27.8, "PBE0-D3(BJ)": -27.5, "r²SCAN": -29.4}, "400 °C": {"r²SCAN+rVV10": -23.8, "rev-vdW-DF2": -23.5, "PBE0-D3(BJ)": -23.3, "r²SCAN": -24.6}, "900 °C": {"r²SCAN+rVV10": -19.2, "rev-vdW-DF2": -19.0, "PBE0-D3(BJ)": -19.0, "r²SCAN": -19.7}}, "r²SCAN+rVV10's_in_each_cell": {"25 °C": [-37.4, -37.0, -33.9, -29.9, -37.2], "200 °C": [-28.5, -28.3, -26.3, -23.8, -28.3], "400 °C": [-24.0, -23.8, -22.5, -20.7, -23.8], "900 °C": [-19.4, -19.3, -18.5, -17.5, -19.2]}}, "by_cell": {"cell 1": {"search": "The potential tried 71 windows and relaxed 29 hops among 29 sites, in 26,399 force calls. The path repeats after 10.9 Å. DFT was run at 2 of its 3 tops, and at 0 of rival paths.", "highest_top": {"energy_above_the_free_gas_eV": {"r²SCAN+rVV10": 1.29, "rev-vdW-DF2": 1.33, "PBE0-D3(BJ)": 1.24, "r²SCAN": 1.41}, "r²SCAN+rVV10": {"it_is": "a converged saddle", "zero-point_energy_above_the_free_gas's_eV": 0.17, "gas's_wavenumbers_per_cm": [350, 470, 780, 1040, 4490], "gas's_bonds_Å": [0.733], "nearest_contacts_Å": "H···O 2.00, H···O 2.06, H···O 2.29, H···Al 2.41, H···O 2.42, H···O 2.42", "gas's_Bader_charge": -0.01, "from_its_centre_to_the_untouched_film's_nearest_atom_Å": 1.64, "film's_largest_move_Å": "O 0.50", "film's_strain_energy_eV": 0.43, "film's_bonds_changed": "none", "gas's_atoms_from_its_centre_Å": "H 0.35 0.09 -0.03; H -0.35 -0.09 0.03", "film's_atoms_within_4_Å_of_that_centre": "O 0.48 1.43 -1.52; O -0.87 -0.31 2.02; O 0.25 -2.29 0.31; Al 0.20 1.24 2.08; O -0.80 2.17 0.77; O 1.34 -1.19 -1.83; Si -0.46 -1.91 1.76; Al 2.16 -1.59 -0.25; Si -0.38 2.58 -0.78; O 2.22 -0.89 1.32; Si 1.16 0.33 -2.52; Al -1.22 -3.18 -0.38; O 1.66 2.25 2.00; O -2.73 -2.03 -1.15; O -1.85 -2.70 1.47; O -1.73 2.67 -1.70; Si 1.91 -1.16 2.87; O 0.15 -0.38 -3.62; O 1.35 0.30 3.38; O 0.62 -2.19 2.95; O 3.57 -0.44 -0.99; Al -2.25 0.41 2.98; Al 0.31 -2.21 -3.20; O -0.96 1.85 3.32; O -2.49 0.05 -3.05; O -0.62 -3.31 -2.07"}}, "barrier_to_diffusion_eV": {"r²SCAN+rVV10": 1.27, "rev-vdW-DF2": 1.25, "PBE0-D3(BJ)": 1.24, "r²SCAN": 1.26}, "the_step_across_that_top_in_r²SCAN+rVV10": {"gas's_move_Å": 4.0, "film's_largest_move_Å": 0.4, "smallest_ring_found_that_the_gas_passes_through": "Al₂Si₃O₅", "top_above_the_minima_on_its_two_sides,_at_the_relaxations'_settings_eV": [1.26, 0.78]}}, "cell 2": {"search": "The potential tried 73 windows and relaxed 42 hops among 22 sites, in 34,503 force calls. The path repeats after 11.0 Å. DFT was run at 3 of its 5 tops, and at 3 of rival paths.", "highest_top": {"energy_above_the_free_gas_eV": {"r²SCAN+rVV10": 1.28, "rev-vdW-DF2": 1.34, "PBE0-D3(BJ)": 1.2, "r²SCAN": 1.38}, "r²SCAN+rVV10": {"it_is": "a converged saddle", "zero-point_energy_above_the_free_gas's_eV": 0.16, "gas's_wavenumbers_per_cm": [390, 460, 760, 840, 4510], "gas's_bonds_Å": [0.734], "nearest_contacts_Å": "H···O 1.94, H···O 2.02, H···O 2.10, H···O 2.27, H···Al 2.63, H···Al 2.69", "gas's_Bader_charge": -0.02, "from_its_centre_to_the_untouched_film's_nearest_atom_Å": 1.62, "film's_largest_move_Å": "O 0.64", "film's_strain_energy_eV": 0.53, "film's_bonds_changed": "none", "gas's_atoms_from_its_centre_Å": "H -0.24 -0.27 -0.05; H 0.24 0.27 0.05", "film's_atoms_within_4_Å_of_that_centre": "O -2.22 0.03 0.23; O 1.77 -1.37 0.36; O 0.84 2.10 0.32; O 0.06 -1.59 -1.66; Al -2.20 1.11 -1.13; Al 1.57 -0.88 -2.12; O -1.12 1.51 2.20; Al 0.44 2.07 2.04; Si -2.36 0.63 1.72; O -1.24 0.95 -2.57; O 2.39 0.65 -1.73; Al 1.03 -2.82 0.93; Al 2.57 1.85 -0.33; Al -0.03 3.29 -0.62; O -1.75 2.80 -0.63; Si 3.20 -0.91 0.90; O 3.35 0.72 0.79; Si -0.84 -2.67 -2.39; O -0.38 -3.66 0.38; O -2.37 -0.54 2.82; O 0.93 -2.46 2.67; O 2.07 2.02 2.71"}}, "barrier_to_diffusion_eV": {"r²SCAN+rVV10": 1.41, "rev-vdW-DF2": 1.44, "PBE0-D3(BJ)": 1.35, "r²SCAN": 1.4}, "the_step_across_that_top_in_r²SCAN+rVV10": {"gas's_move_Å": 3.4, "film's_largest_move_Å": 0.8, "smallest_ring_found_that_the_gas_passes_through": "Al₄Si₃O₇", "larger_ring_found_around_the_gas_at_the_top": "Al₄Si₄O₈", "top_above_the_minima_on_its_two_sides,_at_the_relaxations'_settings_eV": [1.22, 0.32]}}, "cell 3": {"search": "The potential tried 72 windows and relaxed 19 hops among 33 sites, in 19,707 force calls. The path repeats after 11.6 Å. DFT was run at 1 of its 4 tops, and at 2 of rival paths.", "highest_top": {"energy_above_the_free_gas_eV": {"r²SCAN+rVV10": 1.09, "rev-vdW-DF2": 1.17, "PBE0-D3(BJ)": 1.03, "r²SCAN": 1.2}, "r²SCAN+rVV10": {"it_is": "a converged saddle", "zero-point_energy_above_the_free_gas's_eV": 0.16, "gas's_wavenumbers_per_cm": [370, 580, 640, 950, 4460], "gas's_bonds_Å": [0.737], "nearest_contacts_Å": "H···O 2.24, H···O 2.27, H···O 2.28, H···Si 2.38, H···O 2.45, H···O 2.45", "gas's_Bader_charge": -0.01, "from_its_centre_to_the_untouched_film's_nearest_atom_Å": 1.82, "film's_largest_move_Å": "O 0.49", "film's_strain_energy_eV": 0.41, "film's_bonds_changed": {"made": {"Al–O": 1}}, "gas's_atoms_from_its_centre_Å": "H 0.23 0.09 -0.28; H -0.23 -0.09 0.28", "film's_atoms_within_4_Å_of_that_centre": "O -1.63 -0.27 -1.49; O 1.29 1.58 1.08; Si 1.72 0.15 1.63; O 0.30 -2.41 -0.29; O 0.66 -0.83 2.23; Al -0.97 -1.87 -1.35; O 2.58 -0.32 0.28; O -0.73 2.47 -0.54; Si 0.08 2.65 0.90; Al -2.02 1.46 -1.50; O -1.83 -1.90 1.43; Al -0.39 -2.19 2.34; O -0.98 2.42 2.07; Al 3.22 1.25 -0.64; Si 1.12 -3.59 0.44; O 3.13 0.48 -2.24; O -3.33 2.04 -0.19; O -2.21 -3.19 -0.76"}}, "barrier_to_diffusion_eV": {"r²SCAN+rVV10": 1.29, "rev-vdW-DF2": 1.33, "PBE0-D3(BJ)": 1.25, "r²SCAN": 1.29}, "the_step_across_that_top_in_r²SCAN+rVV10": {"gas's_move_Å": 5.9, "film's_largest_move_Å": 0.3, "smallest_ring_found_that_the_gas_passes_through": "Al₃Si₃O₆", "top_above_the_minima_on_its_two_sides,_at_the_relaxations'_settings_eV": [0.9, 1.27]}}, "cell 4": {"search": "The potential tried 74 windows and relaxed 37 hops among 29 sites, in 25,163 force calls. The path repeats after 11.1 Å. DFT was run at 1 of its 6 tops, and at 3 of rival paths.", "highest_top": {"energy_above_the_free_gas_eV": {"r²SCAN+rVV10": 0.86, "rev-vdW-DF2": 0.89, "PBE0-D3(BJ)": 0.81, "r²SCAN": 0.98}, "r²SCAN+rVV10": {"it_is": "a converged saddle", "zero-point_energy_above_the_free_gas's_eV": 0.16, "gas's_wavenumbers_per_cm": [230, 630, 790, 960, 4390], "gas's_bonds_Å": [0.742], "nearest_contacts_Å": "H···O 2.06, H···O 2.11, H···O 2.22, H···O 2.25, H···Si 2.28, H···Si 2.34", "gas's_Bader_charge": -0.01, "from_its_centre_to_the_untouched_film's_nearest_atom_Å": 1.74, "film's_largest_move_Å": "O 0.66", "film's_strain_energy_eV": 0.35, "film's_bonds_changed": "none", "gas's_atoms_from_its_centre_Å": "H 0.05 -0.14 0.34; H -0.05 0.14 -0.34", "film's_atoms_within_4_Å_of_that_centre": "Si -1.42 1.36 1.22; O -0.43 0.58 2.22; O 0.69 -2.09 0.81; O 0.84 -1.28 -1.80; O -0.91 2.20 -0.04; Si 1.61 -1.71 -0.44; O -0.41 0.97 -2.53; O -2.68 0.45 0.87; O 2.80 -0.79 0.06; Al 1.11 0.18 -2.80; Al -1.00 2.48 -1.73; Al -2.11 0.34 -2.86; O 2.70 0.93 -2.15; Si 1.01 -2.84 2.22; Al -0.06 0.02 3.81; O 1.68 3.38 -0.58; Al -3.81 -0.38 -0.11; O -3.33 -0.62 -1.82; O 0.06 -2.07 3.32; Al 3.90 0.33 -0.67; O -1.92 2.68 2.21"}}, "barrier_to_diffusion_eV": {"r²SCAN+rVV10": 0.93, "rev-vdW-DF2": 0.91, "PBE0-D3(BJ)": 0.9, "r²SCAN": 0.93}, "the_step_across_that_top_in_r²SCAN+rVV10": {"gas's_move_Å": 4.0, "film's_largest_move_Å": 0.2, "smallest_ring_found_that_the_gas_passes_through": "Al₃Si₃O₆", "top_above_the_minima_on_its_two_sides,_at_the_relaxations'_settings_eV": [0.66, 0.67]}}, "cell 5": {"search": "The potential tried 74 windows and relaxed 65 hops among 35 sites, in 45,976 force calls. The path repeats after 11.0 Å. DFT was run at 3 of its 9 tops, and at 7 of rival paths.", "highest_top": {"energy_above_the_free_gas_eV": {"r²SCAN+rVV10": 1.31, "rev-vdW-DF2": 1.26, "PBE0-D3(BJ)": 1.28, "r²SCAN": 1.43}, "r²SCAN+rVV10": {"it_is": "a converged saddle", "zero-point_energy_above_the_free_gas's_eV": 0.15, "gas's_wavenumbers_per_cm": [260, 430, 640, 1070, 4380], "gas's_bonds_Å": [0.741], "nearest_contacts_Å": "H···O 1.90, H···O 1.98, H···Al 2.22, H···O 2.52, H···O 2.52, H···Al 2.55", "gas's_Bader_charge": -0.03, "from_its_centre_to_the_untouched_film's_nearest_atom_Å": 1.75, "film's_largest_move_Å": "O 0.39", "film's_strain_energy_eV": 0.55, "film's_bonds_changed": "none", "gas's_atoms_from_its_centre_Å": "H -0.21 -0.14 0.27; H 0.21 0.14 -0.27", "film's_atoms_within_4_Å_of_that_centre": "O -0.01 -0.43 -2.08; O 0.37 -0.07 2.16; Al 0.03 1.61 1.61; O -0.17 2.59 0.19; O -2.29 1.03 -1.08; Al -1.01 1.08 -2.31; Al 1.88 -0.84 1.81; O -1.71 1.26 1.74; Al -0.67 -2.01 -1.79; O -0.36 -2.89 -0.32; O 2.22 -1.58 -1.38; O 2.95 0.26 1.06; Al -1.43 -0.16 2.82; Al -2.34 2.15 0.36; Al 1.77 -0.35 -2.64; O -1.88 -1.79 1.93; O 2.57 1.00 -1.78; O 1.96 -2.46 1.09; O -0.12 2.59 -2.23; Al -0.86 -3.15 1.37; Al 3.70 0.57 -0.43; Si 2.58 -2.79 -0.41; Si 0.21 3.71 -1.05; O -3.77 -0.95 0.32; O 0.58 2.46 3.08"}}, "barrier_to_diffusion_eV": {"r²SCAN+rVV10": 1.29, "rev-vdW-DF2": 1.21, "PBE0-D3(BJ)": 1.28, "r²SCAN": 1.3}, "the_step_across_that_top_in_r²SCAN+rVV10": {"gas's_move_Å": 4.7, "film's_largest_move_Å": 0.2, "smallest_ring_found_that_the_gas_passes_through": "Al₅O₅", "larger_ring_found_around_the_gas_at_the_top": "Al₅SiO₆", "top_above_the_minima_on_its_two_sides,_at_the_relaxations'_settings_eV": [0.71, 0.95]}}}, "notes_on_the_results": {"doubts": ["At cell 5's lowest site, the film has settled 0.06 eV below its first form, even with the gas taken out, so that energy counts from the settled film."]}, "run_times": ["r²SCAN+rVV10 relaxation and vibrations of the free gas, in VASP (2 atoms): 198 s on 16 vCPUs (AMD EPYC).", "single points in r²SCAN+rVV10, then rev-vdW-DF2, then r²SCAN, then PBE0-D3(BJ), in VASP, 17 runs (2 to 114 atoms): 162 to 1,690 s each on 16 vCPUs (AMD EPYC, Intel Xeon).", "r²SCAN+rVV10 relaxation of the film alone, in VASP, 11 runs (112 atoms): 148 to 758 s each on 16 vCPUs (AMD EPYC, Intel Xeon).", "the search for sites and paths with the learned potential PET-MAD-S 1.6, 5 runs (114 atoms): 3,555 to 6,916 s each on 16 vCPUs (AMD EPYC, Intel Xeon).", "r²SCAN+rVV10 relaxation of the gas at a site, in VASP, 20 runs (114 atoms): 109 to 357 s each on 16 vCPUs (AMD EPYC, Intel Xeon).", "r²SCAN+rVV10 search for the saddle at a top, in VASP, 25 runs (114 atoms): 263 to 596 s each on 16 vCPUs (AMD EPYC, Intel Xeon).", "r²SCAN+rVV10 relaxations from both sides of the highest top, in VASP, 5 runs (114 atoms): 885 to 1,843 s each on 16 vCPUs (AMD EPYC, Intel Xeon).", "single points in r²SCAN+rVV10, in VASP, 10 runs (112 atoms): 200 to 363 s each on 16 vCPUs (AMD EPYC, Intel Xeon).", "r²SCAN+rVV10 vibrations of the gas in the held film, in VASP, 10 runs (114 atoms): 398 to 865 s each on 16 vCPUs (AMD EPYC, Intel Xeon)."]}